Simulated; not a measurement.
{"formula": "Ca3SiO5", "space_group": "R3m", "property": "point defect", "of": {"defect": "Si vacancy", "site": ["Si", "3a", 0, 0, 0.6587]}, "method": {"name": "r²SCAN supercell at one k-point, searched from several starting structures in PBEsol, corrected for its size, and set against HSE06's band edges", "program": "VASP 6.6.1, with our DFT code for the band edges and the permittivity, and pydefect 0.10.1 for the correction", "known_error": "This sort of defect wasn't checked systematically, but donors' levels deeper than 0.1 eV were 0.4 eV from measured ones on average, and anion vacancies' 0.6 eV; formation energies were 0.5 eV off for Schottky and Frenkel pairs, nearly all in halides, and a like calculation of neutral oxygen vacancies was 0.8 eV off."}, "notes": ["Only the nearest neighbours are listed, so longer bonds may be left out.", "The remaining notes are on the crystal's structure and ground state.", "The gap in r²SCAN is typically 20 to 30% too narrow, by our tests."], "caution": "Some of these results are doubtful; see the notes after them.", "values": {"stable_charges": null, "transition_levels": null, "formation_energy_with_fermi_level_at_valence_band_top_eV": null, "formation_energy_with_fermi_level_in_mid_gap_eV": null}, "structure": {"cell": {"a": 7.118, "c": 25.142}, "sites": [["Ca", "9b", 0.1505, 0.8495, 0], ["Ca", "9b", 0.1663, 0.8337, 0.7769], ["Ca", "9b", 0.1828, 0.8172, 0.5547], ["Si", "3a", 0, 0, 0.2239], ["Si", "3a", 0, 0, 0.4379], ["Si", "3a", 0, 0, 0.6587], ["O", "3a", 0, 0, 0.059], ["O", "3a", 0, 0, 0.1595], ["O", "3a", 0, 0, 0.3721], ["O", "3a", 0, 0, 0.5928], ["O", "3a", 0, 0, 0.8294], ["O", "3a", 0, 0, 0.945], ["O", "9b", 0.1239, 0.8761, 0.6815], ["O", "9b", 0.125, 0.875, 0.4599], ["O", "9b", 0.208, 0.792, 0.9109]], "relaxed_in": "r²SCAN", "starting_structure": "a calculated one from the Materials Project"}, "ground_state": {"method": "r²SCAN", "program": "our DFT code", "energy_above_hull_meV_per_atom": 52, "magnetic_order": "none"}, "notes_on_the_results": {"notes": ["The perfect crystal gains by a distortion that a defect or a carrier set off in another calculation, so it is probably unstable at 0 K, and these numbers are for the undistorted form.", "Charges from +4 to −4 were calculated, in a supercell of 108 atoms whose images lie 11.7 Å apart. There, at one mean-value k-point, away from Γ, VASP relaxed 65 defect structures with PBEsol, and then, with r²SCAN, the best at each charge that the defect held. A relaxation stops, often at its first step in the second functional, once it is predicted to gain under 4 meV more in the first or 8 meV in the second, and that gain is counted. One that runs out of steps may have up to 50 meV left. The size correction (after Kumagai and Oba) uses a static permittivity of 8.9 to 10.8 by axis. Of three sites it is on the one that is lowest at a charge of −4, by 0.20 and 1.67 eV in PBEsol. Its other charges were started only there, and on another site its levels may differ.", "The band edges are HSE06's, by our DFT code, 4.8 eV apart. Aligned by the mean electrostatic potential, HSE06's valence-band top lies 0.74 eV below r²SCAN's, and its conduction-band bottom 0.28 eV above r²SCAN's, whose gap is 3.80 eV with the supercell's settings. Unless it is said below, a deep level stays put while those edges move, so its depth changes by that edge's shift.", "The defect's levels aren't settled, since at a charge of +3 a run didn't finish or didn't settle.", "The study goes on without counting those runs of the defect, so none of the numbers below is settled. That leaves no calculated state at a charge of +3, though one there may be stable. It may lie far lower, so any formation energy below may be far too high, and any charge beyond those that were calculated is a guess. As the Fermi level rises through the gap, the defect's charge goes from +2 to 0, then −2, then −4. (+2/0) lies 0.88 eV above the valence-band top and 3.94 eV below the conduction-band bottom. It takes more than one electron at once (negative U), and there the charge +1 lies 0.34 eV higher. (0/−2) lies 2.02 eV above the valence-band top and 2.80 eV below the conduction-band bottom. It takes more than one electron at once, but there the charge −1 lies 0.02 eV higher, so near that a negative U isn't shown. (−2/−4) lies 2.54 eV above the valence-band top and 2.28 eV below the conduction-band bottom. It takes more than one electron at once, but there the charge −3 lies 0.00 eV higher, so near that a negative U isn't shown.", "At a charge of −4, one Ca atom nearby moves 1.9 Å towards the site, and then has 3 O at 2.13 to 2.18 Å. At a charge of −2, one Ca atom nearby moves 1.3 Å towards the site, and then has 6 O at 2.18 to 2.49 Å, and two O have formed a bond of 1.50 Å. At a charge of 0, one O atom nearby moves 1.4 Å, and then has 2 O at 1.46 Å. At a charge of +2, its 4 nearest O (at first 1.63 to 1.66 Å away) move by 0.5 to 0.7 Å outwards, and 6 atoms have between them formed 3 O–O bonds of 1.54 Å.", "Formation energy, not settled: 4.16 eV with the Fermi level in mid-gap (3.18 eV at the valence-band top and −5.22 eV at the conduction-band bottom), under the conditions of growth that favour the defect most, with a chemical potential, counted from the element at 0 K, of −8.21 eV for Si, in equilibrium with O₂ gas at 1000 K and 1 bar, solid CaO from the Materials Project and solid Ca₂SiO₄ from the Materials Project. Under the conditions that favour it least, it costs 8.19 eV more. Where the energy is below zero, the defect would form until it had moved the Fermi level. These energies put the crystal 52 meV per atom above its competing phases of other formulas, so it is taken as level with them, which narrows the chemical potentials' range or fixes them.", "At a charge of −4 the defect can capture a hole from the valence-band top, which frees 2.54 eV. Its luminescence isn't settled, since its levels aren't, so these numbers are only for information. The atoms then move, by 2.9 amu^½ Å in mass-weighted distance, and give 0.79 eV to phonons, so the emission peaks at 1.75 eV. Of that relaxation, 0.35 eV is the correction for the cell's size, mostly for the ions' polarisation beyond it. The motion and its forces are only those within the cell. By the forces that set off that motion, the phonons' mean energy is 39 meV, and so the Huang–Rhys factor is 20. That makes the band 0.41 eV wide at half its height in the cold, and 0.52 eV at 300 K. The two states' parabolas cross 0.98 eV up, which is the classical barrier to capture without light. Any error in HSE06's gap passes into these energies. This capture is at the level (−3/−4), 2.54 eV above the valence-band top and 2.28 eV below the conduction-band bottom. That isn't among the levels above, since the state at a charge of −3 misses being stable by 0.00 eV where it comes nearest. In that state, with one unpaired electron and 90% of the atoms' spin on two O, one Ca atom nearby moves 1.9 Å towards the site, and then has 4 O at 2.18 to 2.61 Å.", "At a charge of +4, +2 and +1 at least one starting structure didn't settle, or rearranged the whole cell, and is left out. At a charge of −2 or above, the vacancy's holes can bond the anions around it in many ways. So further starting structures brought those anions together, or moved one towards the empty site. The most promising new structures, if any, were also relaxed in r²SCAN, and count where it finds them clearly lower. A still lower one isn't ruled out.", "The remaining notes are on the crystal's structure and ground state.", "Another structure of this formula, one from the Materials Project in space group P-1, lies 36 meV per atom below the crystal."]}, "run_times": {"this_property": ["Our DFT code, r²SCAN single point (27 atoms, 25 k-points): 12 s on 4 vCPUs (AMD EPYC).", "Our DFT code, HSE06 single point (27 atoms, 16 k-points): 40 s on 16 vCPUs (AMD EPYC).", "Our DFT code, r²SCAN single point with band energies (27 atoms, 4×4×4 k-mesh, bands at 4 k-points): 22 s on 4 vCPUs (AMD EPYC).", "Our DFT code, r²SCAN DFPT Γ-point phonons, permittivity and Born charges with their ground state (27 atoms, 25 k-points, further k-points of its own for the field's response): 68 s on 16 vCPUs (AMD EPYC).", "pydefect, finite-size charge corrections, 60 runs: 2 to 3 s each on 4 vCPUs, summing to 2.2 min.", "Its runs, timed or not, include those on the perfect crystal, and any on an element, but not those behind its hull of competing phases."]}}